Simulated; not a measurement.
{"formula": "BaMg2GaGe", "space_group": "I4mm", "property": "Bader charges", "method": {"name": "r²SCAN, with Bader's analysis of the density", "program": "our DFT code", "known_error": "In our tests on over 100 crystals, our DFT code's and VASP's mean charges of an element differed by 0.01 e in the median, and by about 0.3 e at most, in perchlorates, where our DFT code's match a calculation with all the electrons."}, "notes": ["A Bader charge is not an oxidation state: in a salt it's usually smaller, and in an alloy it also counts how the atoms share the space.", "Our own script averages the atoms' charges, and gives any maximum of the density on a bond between two like atoms of a non-metal or metalloid to those atoms.", "Electrons between the atoms, as in an electride, count as an atom's unless the density has a maximum there."], "structure": {"cell": {"a": 4.653, "c": 11.64}, "sites": [["Ba", "2a", 0, 0, 0], ["Mg", "4b", 0, 0.5, 0.2467], ["Ga", "2a", 0, 0, 0.3859], ["Ge", "2a", 0, 0, 0.6084]], "relaxed_in": "r²SCAN", "starting_structure": "a calculated one from the Open Quantum Materials Database"}, "values": {"mean_charges_e": {"Ba": 1.2, "Mg": 1.4, "Ga": -1.87, "Ge": -2.12}, "mean_basin_volumes_Å3": {"Ba": 28.2, "Mg": 8.8, "Ga": 39.4, "Ge": 40.9}}, "ground_state": {"method": "r²SCAN", "program": "our DFT code", "energy_above_hull_meV_per_atom": 0, "magnetic_order": "none"}, "run_times": {"this_property": ["Our DFT code, r²SCAN single point with Bader charges (5 atoms, 864 k-points): 23 s on 4 vCPUs (AMD EPYC)."]}}